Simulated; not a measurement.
{"formula": "La3Au7Ge4", "space_group": "C2/m", "property": "Bader charges", "method": {"name": "r²SCAN, with Bader's analysis of the density", "program": "our DFT code", "known_error": "In our tests on over 100 crystals, our DFT code's and VASP's mean charges of an element differed by 0.01 e in the median, and by about 0.3 e at most, in perchlorates, where our DFT code's match a calculation with all the electrons."}, "notes": ["Sites are numbered by element in the order of the structure's list, and are given only where an element's atoms differ by 0.05 e or more.", "A Bader charge is not an oxidation state: in a salt it's usually smaller, and in an alloy it also counts how the atoms share the space.", "Our own script averages the atoms' charges, and gives any maximum of the density on a bond between two like atoms of a non-metal or metalloid to those atoms.", "Electrons between the atoms, as in an electride, count as an atom's unless the density has a maximum there.", "The values leave out spin–orbit coupling."], "structure": {"cell": {"a": 16.578, "b": 4.475, "c": 9.754, "beta": 125.68}, "sites": [["La", "2a", 0, 0, 0], ["La", "4i", 0.3099, 0, 0.3082], ["Au", "2c", 0, 0, 0.5], ["Au", "4i", 0.1465, 0, 0.4084], ["Au", "4i", 0.3338, 0, 0.974], ["Au", "4i", 0.4906, 0, 0.6978], ["Ge", "4i", 0.1306, 0, 0.8481], ["Ge", "4i", 0.3318, 0, 0.7073]], "relaxed_in": "r²SCAN", "starting_structure": "a calculated one from the Alexandria database"}, "values": {"mean_charges_e": {"La": 1.65, "Au": -0.65, "Ge": -0.09}, "charges_of_unlike_sites_e": {"Au1": -0.5, "Au2": -0.69, "Au3": -0.86, "Au4": -0.49}, "mean_basin_volumes_Å3": {"La": 21.1, "Au": 22.5, "Ge": 18.3}}, "ground_state": {"method": "r²SCAN", "program": "our DFT code", "energy_above_hull_meV_per_atom": 30, "magnetic_order": "none"}, "run_times": {"this_property": ["Our DFT code, r²SCAN single point with Bader charges (14 atoms, 324 k-points): 25 s on 16 vCPUs (AMD EPYC)."]}}